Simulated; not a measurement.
{"formula": "CdGeO3", "space_group": "C2/c", "property": "elastic stiffness", "method": {"name": "r²SCAN, from the stresses under strains of about 1% with the atoms relaxed, at 0 K", "program": "dft", "known_error": "In our tests of r²SCAN on semiconductors and insulators without moments, the bulk modulus was typically 6% from the measured one (167 crystals), and the shear modulus 4%, mostly too high (57)."}, "notes": ["The constants are the independent ones, in Voigt's notation, with x along a and y in the plane of a and b.", "The first three moduli are a polycrystal's, as Hill's means of Reuss's and Voigt's bounds, and they give the sound speeds and the Debye temperature. The hydrostatic bulk modulus is a single crystal's, in the limit of zero pressure. The minimum conductivity is Cahill's estimate of what vibrations alone would carry in the same solid fully disordered, at high temperature, and isn't the crystal's.", "An elastically stable crystal can still have unstable vibrations.", "The remaining notes are on the crystal's structure and ground state.", "The gap of an oxide of Zn, Cd, In or tetravalent Sn in r²SCAN is often half the real one."], "values": {"bulk_modulus_GPa": 108, "shear_modulus_GPa": 40.5, "young_modulus_GPa": 108, "poisson_ratio": 0.33, "elastically_stable": true, "elastic_constants_GPa": {"C11": 169, "C12": 86.2, "C13": 81.6, "C22": 134, "C23": 92.0, "C33": 207, "C44": 48.3, "C55": 35.8, "C66": 42.9, "C15": 20.4, "C25": 13.7, "C35": 24.7, "C46": 1.7}, "density_g_per_cm3": 5.94, "hydrostatic_bulk_modulus_GPa": 102, "bulk_modulus_bounds_GPa": [102, 114], "shear_modulus_bounds_GPa": [38.8, 42.1], "universal_anisotropy_index": 0.55, "bulk_over_shear_modulus": 2.67, "young_moduli_along_x_y_z_GPa": [108, 74.9, 135], "linear_compressibilities_along_x_y_z_per_TPa": [3.21, 4.4, 2.21], "longitudinal_sound_speed_km_per_s": 5.22, "transverse_sound_speed_km_per_s": 2.61, "mean_sound_speed_km_per_s": 2.93, "debye_temperature_K": 370, "minimum_lattice_thermal_conductivity_W_per_m_K": 1.0}, "measured": ["Measured: density 5.7 g/cm³ (diopside type, direct density measurement).", "Measured on CdGeO3 (garnet): longitudinal speed of sound 5.77 km/s (polycrystal, sample density 6.50 g/cm3).", "Measured on CdGeO3 (phase not stated): longitudinal speed of sound 4.78 km/s (polycrystal, complex structure, not garnet, bulk density 5.71 g/cm3).", "Measured on CdGeO3 (garnet): transverse speed of sound 2.95 km/s (polycrystal, sample density 6.50 g/cm3).", "Measured on CdGeO3 (phase not stated): transverse speed of sound 2.44 km/s (polycrystal, complex structure, not garnet, bulk density 5.71 g/cm3)."], "structure": {"cell": {"a": 10.214, "b": 9.682, "c": 5.389, "beta": 102.13}, "sites": [["Cd", "4e", 0, 0.0959, 0.25], ["Cd", "4e", 0, 0.7114, 0.25], ["Ge", "8f", 0.2045, 0.4107, 0.2758], ["O", "8f", 0.1217, 0.0934, 0.653], ["O", "8f", 0.1244, 0.2672, 0.1303], ["O", "8f", 0.1472, 0.4468, 0.5637]], "relaxed_in": "r²SCAN", "starting_structure": "a measured one from the Crystallography Open Database"}, "ground_state": {"method": "r²SCAN", "program": "dft", "energy_above_hull_meV_per_atom": 5, "magnetic_order": "none"}, "run_times": {"this_property": ["r²SCAN relaxation in a fixed cell for the elastic constants, 3 runs (20 atoms, 75 k-points, 5 steps): 48 to 76 s each on 4 vCPUs (Intel Xeon), summing to 3.1 min.", "r²SCAN relaxation in a fixed cell for the elastic constants, 6 runs (20 atoms, 75 k-points): from 7 s (3 steps) to 38 s (5 steps) on 16 vCPUs, summing to 2.3 min.", "Together these used 49 vCPU-minutes."]}}